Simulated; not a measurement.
{"formula": "VCrMnAl", "space_group": "F-43m", "property": "surface energy and work function", "of": {"face": "(1 1 1)", "terminations": ["V, with Mn at 0.86 Å beneath it as cut", "Cr, with Al at 0.86 Å beneath it as cut"]}, "method": {"name": "r²SCAN on a slab", "program": "dft", "known_error": "In our r²SCAN tests on four faces of Fe and Ni, work functions were 0.25 to 1.0 eV too low, and Fe's mean surface energy matched measurement; other magnets' are untested."}, "notes": ["The slab was started in the crystal's magnetic order, and no other was tried at the face.", "The surface stress is rough: in our test on one face of a metal, it went from 0.8 to 1.9 N/m with the mesh and the thickness.", "The moments are sizes, for each element's outermost atoms, however deep those lie. Each is within a sphere whose radius is about 0.4 of its atom's shortest bond, so a change in that bond at the face changes the value by that alone.", "The cut breaks 19.6 Cr–Mn (2.97 Å), 19.6 V–Al (2.97 Å), 19.6 V–Cr (2.57 Å), 6.5 Cr–Al (2.57 Å), 6.5 Mn–Al (2.57 Å) and 6.5 V–Mn (2.57 Å) bonds per nm², for the two new faces together.", "The slab's two sides differ, so its energy and stress are their means, and any pair of numbers is in the order of the terminations.", "The slab is bare and stoichiometric. A learned potential (PET-OMat) chose its cut and starting positions, from which r²SCAN relaxed it, with its middle held. A reconstruction may have been missed, and no other thickness was tried.", "The remaining notes are on the crystal's structure and ground state.", "r²SCAN can give a metal moments that are too large, or that the real one lacks, and can choose the wrong order."], "structure": {"cell": {"a": 5.94}, "sites": [["V", "4a", 0, 0, 0], ["Cr", "4c", 0.25, 0.25, 0.25], ["Mn", "4d", 0.75, 0.75, 0.75], ["Al", "4b", 0.5, 0.5, 0.5]], "relaxed_in": "r²SCAN", "starting_structure": "a calculated one from the Open Quantum Materials Database", "slab": {"atoms": 12, "thickness_A": 10.3, "surface_cell": {"a": 4.2, "b": 4.2, "gamma": 120.0}}}, "values": {"mean_surface_energy_J_per_m2": 2.53, "work_function_eV": [3.45, 3.34], "mean_tensile_surface_stress_averaged_over_directions_N_per_m": -1.4, "outer_atoms_move_out_from_slab_middle_A": [{"V": -0.08}, {"Cr": 0.18}], "moment_within_spheres_of_topmost_atoms_μB": [{"V": 2.09, "Mn": 3.21, "Cr": 2.31}, {"V": 1.74, "Mn": 3.13, "Cr": 3.76}], "their_moment_within_spheres_in_the_crystal_μB": [{"V": 1.59, "Mn": 2.53, "Cr": 2.22}, {"V": 1.59, "Mn": 2.53, "Cr": 2.22}]}, "ground_state": {"method": "r²SCAN", "program": "dft", "energy_above_hull_meV_per_atom": 0, "magnetic_order": "ferrimagnetic"}, "notes_on_the_results": {"notes": ["Another cut of this face gives 2.51 J/m², as the mean of its two sides."]}, "run_times": {"this_property": ["The learned potential PET-OMat, first guess at the structure, which DFT may not use (4 atoms): 14 s on 4 vCPUs (Intel Xeon).", "The learned potential PET-OMat, screening and relaxations of candidate slabs, 3 runs (at most 96 atoms): from 21 s (1 face) to 58 s (7 faces) on 16 vCPUs (AMD EPYC), summing to 1.7 min.", "r²SCAN relaxation in a fixed cell, 4 runs (spin-polarised, cell with vacuum): from 25 s (12 atoms, 81 k-points, 6 steps) to 82 s (24 atoms, 45 k-points, 6 steps) on 16 vCPUs, summing to 3.2 min.", "r²SCAN single point, 5 runs (spin-polarised): from 17 s (12 atoms, 169 k-points, cell with vacuum) to 2.2 min (24 atoms, 104 k-points, cell with vacuum) on 16 vCPUs (AMD EPYC), summing to 5.5 min.", "r²SCAN single point, 3 runs (4 atoms, spin-polarised): from 74 s (3,211 k-points) to 2.5 min (4,030 k-points) on 4 vCPUs (AMD EPYC), summing to 5.1 min.", "Together these used 3.1 vCPU-hours.", "These runs were for 4 cuts of its faces together."]}}